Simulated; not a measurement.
{"formula": "SrCuAu4Sn2", "space_group": "R-3m", "property": "plasma frequency and Fermi velocity", "method": {"name": "r²SCAN", "program": "The DFT code and BoltzTraP2 26.3.1", "known_error": "In our tests on 28 metals, its plasma frequencies missed the measured ones by 13% in the median and were mostly too high, most of all in the magnets Fe and FeSn, at 1.7 and 2.6 times the measured."}, "notes": ["BoltzTraP2 interpolated the bands from 319 irreducible k-points. The sums over the Fermi surface are at 300 K, without spin–orbit coupling. The plasma frequency is Drude's, unscreened. All electrons are taken to have one mean free path λ, which isn't calculated. Correlations that make electrons heavier are left out."], "structure": {"cell": {"a": 4.619, "c": 28.272}, "sites": [["Sr", "3a", 0, 0, 0], ["Cu", "3b", 0, 0, 0.5], ["Au", "6c", 0, 0, 0.1454], ["Au", "6c", 0, 0, 0.4044], ["Sn", "6c", 0, 0, 0.2448]], "relaxed_in": "r²SCAN", "starting_structure": "a calculated one from the Alexandria database"}, "values": {"plasma_frequency_eV": 4.93, "rms_fermi_velocity_1e5_m_per_s": 8.81, "resistivity_times_mean_free_path_1e-16_ohm_m2": 18.7, "lowest_plasma_frequency_eV": 1.74, "highest_plasma_frequency_eV": 5.91, "resistivity_times_mean_free_path_along_best_axis_1e-16_ohm_m2": 13.2, "resistivity_times_mean_free_path_along_worst_axis_1e-16_ohm_m2": 112}, "ground_state": {"method": "r²SCAN", "program": "dft", "energy_above_hull_meV_per_atom": 77, "magnetic_order": "none"}, "notes_on_the_results": {"notes": ["The plasma frequency is 5.91 eV in the ab plane and 1.74 along c, with a root mean square of 4.93. On their own k-mesh, these sums have 0.26 states per eV and atom at the Fermi level.", "The resistivity times λ is 13.2 × 10⁻¹⁶ Ω m² in the ab plane and 112 along c, with a harmonic mean of 18.7."]}, "run_times": {"this_property": ["r²SCAN single point with band energies (8 atoms, 338 k-points, bands at 50 k-points): 18 s on 4 vCPUs (AMD EPYC).", "r²SCAN single point with band energies, 4 runs (8 atoms, 338 k-points): from 11 s (bands at 144 k-points) to 20 s (bands at 320 k-points) on 16 vCPUs (AMD EPYC), summing to 64 s.", "BoltzTraP2, band interpolation and Boltzmann transport, 3 runs (8 atoms, 5 bands): from 6 s (50 irreducible k-points) to 7 s (319 irreducible k-points) on 4 vCPUs (AMD EPYC), summing to 19 s.", "Together these used 20 vCPU-minutes."]}}